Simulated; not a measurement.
{"series": "Scattering at the faces of TiAl (L10), flat and bare", "what_changes": "the face", "about": "These values are gathered from the members' own records, and the series may have further members that aren't given here. A pair of members is compared in the methods that have both. The methods disagree on it if two put it in opposite orders, each by more than any stated margin, and it's otherwise too close to tell if one is within that margin. Signs are counted likewise. A percentage is null where the mean size is within the margin. Agreement between methods doesn't show that they're right.", "quantities": [{"quantity": "drift_lost", "methods_and_checks": ["Plane-wave PAW DFT in the DFT code gave the probabilities with which the face reflects each Bloch state at the Fermi level of a half-infinite crystal into each other one. Boltzmann's equation then gave what that costs a current along the face, with the crystal's own band velocities and one mean free path for all states. Nothing is fitted. Each face is flat, and was relaxed in r²SCAN in its smallest repeat. All methods share those structures. Faces and their endings were chosen by their geometry, and not by their energies. drift_lost is 0 for a face that keeps every electron's velocity along it, and 1 for a diffuse one, and it passes 1 where electrons are turned back. One minus it is the specularity that gives a thick film the same resistivity under Fuchs' boundary condition on this crystal's own Fermi surface. That isn't the one that the free-electron formula would fit, nor the share that keeps its wavevector. The added resistivity times the thickness is for one such face on a film that is much thicker than the mean free path, and doesn't depend on that path. Both are means over the current's directions in the face, unless one is named. A point defect's cross-section is the rise in drift_lost over the flat bare face's, times the area for each defect. The atoms are frozen. Left out are roughness on scales beyond the cell, any conduction by surface states or by a covering layer itself, collisions while an electron lingers at the face, and a thin film's own quantised bands. This method missed its lab check. The main method differed from 14 measured rises in resistivity of thin single-crystal films, of 6 elemental metals, by a factor of 1.8 on average (all too low), with a guessed roughness or cover and the other face diffuse. In the one magnet it was over fourfold too low. It differed from 12 measured effects of covering or roughening a face by a factor of 2.0 on average, and on differences between one metal's covers did hardly better than predicting none. Nearly all of those measurements are from one laboratory. No compound has a firm check. Earlier calculations of scattering at faces missed too. For adsorbates in eight small cells, a cutoff of 570 eV, a thicker slab and a denser self-consistent mesh each moved drift_lost by at most 1.5%, four times the summed k-points by at most 3% (but one bare face's by 7%), and a deeper and finer relaxation by at most 6%. Cells 1.5 times as wide moved it by at most 3% for four rough faces and by +13% for an oxidised one, and raised four lone adsorbates' cross-sections by 0 to 23%. A smearing of 0.2 eV can itself change a face's reflections. Quantum wave packets, in tight-binding models fitted to DFT, were run on wide unrelaxed films 4 to 10 nm thick, with a lifetime of 15 fs. Their rise over the bulk's resistivity was the following multiple of this model's for the same finite film: 1.07 to 1.4 for rough Cu(111) and Cu(100), 1.4 to 1.6 for rough Rh(111), 1.6 to 2.4 for rough Mo(100), 0.8 to 0.9 for flat Cu(111), 1.2 to 1.3 for flat Rh(111), and 1.6 to 1.9 for flat Mo(100). On flat Cu(100) they gave a rise of 2 to 4%, where this model gives under 0.5%."], "members": [{"member": "TiAl(001), ending in Al", "note": "Its values are averaged over the thermal window at 300 K, and aren't the Fermi level's alone. With one lifetime in place of one path, its drift_lost in r²SCAN is 0.03.", "r²SCAN": 0.018, "PBEsol": 0.024, "LAK": 0.02}, {"member": "TiAl(001), ending in Ti", "note": "Its own record has a doubt.", "r²SCAN": 0.019, "PBEsol": 0.021, "LAK": 0.02}, {"member": "TiAl(110), ending in Al", "r²SCAN": 0.065, "PBEsol": 0.065, "LAK": 0.063}, {"member": "TiAl(110), ending in Ti", "note": "Its values are averaged over the thermal window at 300 K, and aren't the Fermi level's alone. With one lifetime in place of one path, its drift_lost in r²SCAN is 0.10. Its own record has a doubt.", "r²SCAN": 0.08, "PBEsol": 0.093, "LAK": 0.075}, {"member": "TiAl(111)", "r²SCAN": 0.831, "PBEsol": 0.86, "LAK": 0.813}], "agreement": {"margin": 0.02, "all methods": {"on_each_member's_sign": {"agree": 3, "disagree": 0, "too_close_to_tell": 2}, "on_each_pair's_order": {"agree": 8, "disagree": 0, "too_close_to_tell": 2}}, "PBEsol against r²SCAN": {"on_each_member's_sign": {"agree": 3, "disagree": 0, "too_close_to_tell": 2}, "on_each_pair's_order": {"agree": 8, "disagree": 0, "too_close_to_tell": 2}, "mean_difference": 0.01, "mean_absolute_difference_as_percent_of_the_mean_size": 4.9, "mean_absolute_difference_in_changes_between_members_as_percent_of_their_mean_size": 4.1}, "LAK against r²SCAN": {"on_each_member's_sign": {"agree": 3, "disagree": 0, "too_close_to_tell": 2}, "on_each_pair's_order": {"agree": 8, "disagree": 0, "too_close_to_tell": 2}, "mean_difference": -0.0044, "mean_absolute_difference_as_percent_of_the_mean_size": 2.8, "mean_absolute_difference_in_changes_between_members_as_percent_of_their_mean_size": 2.7}}}, {"quantity": "one face's added resistivity times the film's thickness, in µΩ cm nm", "methods_and_checks": ["Plane-wave PAW DFT in the DFT code gave the probabilities with which the face reflects each Bloch state at the Fermi level of a half-infinite crystal into each other one. Boltzmann's equation then gave what that costs a current along the face, with the crystal's own band velocities and one mean free path for all states. Nothing is fitted. Each face is flat, and was relaxed in r²SCAN in its smallest repeat. All methods share those structures. Faces and their endings were chosen by their geometry, and not by their energies. drift_lost is 0 for a face that keeps every electron's velocity along it, and 1 for a diffuse one, and it passes 1 where electrons are turned back. One minus it is the specularity that gives a thick film the same resistivity under Fuchs' boundary condition on this crystal's own Fermi surface. That isn't the one that the free-electron formula would fit, nor the share that keeps its wavevector. The added resistivity times the thickness is for one such face on a film that is much thicker than the mean free path, and doesn't depend on that path. Both are means over the current's directions in the face, unless one is named. A point defect's cross-section is the rise in drift_lost over the flat bare face's, times the area for each defect. The atoms are frozen. Left out are roughness on scales beyond the cell, any conduction by surface states or by a covering layer itself, collisions while an electron lingers at the face, and a thin film's own quantised bands. This method missed its lab check. The main method differed from 14 measured rises in resistivity of thin single-crystal films, of 6 elemental metals, by a factor of 1.8 on average (all too low), with a guessed roughness or cover and the other face diffuse. In the one magnet it was over fourfold too low. It differed from 12 measured effects of covering or roughening a face by a factor of 2.0 on average, and on differences between one metal's covers did hardly better than predicting none. Nearly all of those measurements are from one laboratory. No compound has a firm check. Earlier calculations of scattering at faces missed too. For adsorbates in eight small cells, a cutoff of 570 eV, a thicker slab and a denser self-consistent mesh each moved drift_lost by at most 1.5%, four times the summed k-points by at most 3% (but one bare face's by 7%), and a deeper and finer relaxation by at most 6%. Cells 1.5 times as wide moved it by at most 3% for four rough faces and by +13% for an oxidised one, and raised four lone adsorbates' cross-sections by 0 to 23%. A smearing of 0.2 eV can itself change a face's reflections. Quantum wave packets, in tight-binding models fitted to DFT, were run on wide unrelaxed films 4 to 10 nm thick, with a lifetime of 15 fs. Their rise over the bulk's resistivity was the following multiple of this model's for the same finite film: 1.07 to 1.4 for rough Cu(111) and Cu(100), 1.4 to 1.6 for rough Rh(111), 1.6 to 2.4 for rough Mo(100), 0.8 to 0.9 for flat Cu(111), 1.2 to 1.3 for flat Rh(111), and 1.6 to 1.9 for flat Mo(100). On flat Cu(100) they gave a rise of 2 to 4%, where this model gives under 0.5%."], "members": [{"member": "TiAl(001), ending in Al", "note": "Its values are averaged over the thermal window at 300 K, and aren't the Fermi level's alone. With one lifetime in place of one path, its drift_lost in r²SCAN is 0.03.", "r²SCAN": 0.22, "PBEsol": 0.28, "LAK": 0.26}, {"member": "TiAl(001), ending in Ti", "note": "Its own record has a doubt.", "r²SCAN": 0.23, "PBEsol": 0.24, "LAK": 0.26}, {"member": "TiAl(110), ending in Al", "r²SCAN": 1.07, "PBEsol": 1.06, "LAK": 1.03}, {"member": "TiAl(110), ending in Ti", "note": "Its values are averaged over the thermal window at 300 K, and aren't the Fermi level's alone. With one lifetime in place of one path, its drift_lost in r²SCAN is 0.10. Its own record has a doubt.", "r²SCAN": 1.32, "PBEsol": 1.5, "LAK": 1.24}, {"member": "TiAl(111)", "r²SCAN": 15.15, "PBEsol": 15.26, "LAK": 14.82}], "agreement": {"margin": 0.3, "all methods": {"on_each_member's_sign": {"agree": 3, "disagree": 0, "too_close_to_tell": 2}, "on_each_pair's_order": {"agree": 8, "disagree": 0, "too_close_to_tell": 2}}, "PBEsol against r²SCAN": {"on_each_member's_sign": {"agree": 3, "disagree": 0, "too_close_to_tell": 2}, "on_each_pair's_order": {"agree": 8, "disagree": 0, "too_close_to_tell": 2}, "mean_difference": 0.07, "mean_absolute_difference_as_percent_of_the_mean_size": 2.1, "mean_absolute_difference_in_changes_between_members_as_percent_of_their_mean_size": 1.6}, "LAK against r²SCAN": {"on_each_member's_sign": {"agree": 3, "disagree": 0, "too_close_to_tell": 2}, "on_each_pair's_order": {"agree": 8, "disagree": 0, "too_close_to_tell": 2}, "mean_difference": -0.076, "mean_absolute_difference_as_percent_of_the_mean_size": 2.9, "mean_absolute_difference_in_changes_between_members_as_percent_of_their_mean_size": 2.7}}}]}